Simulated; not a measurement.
{"formula": "ZnSnSbAs", "space_group": "I2_12_12_1", "property": "band gap", "method": {"name": "HSE06, without phonons or spin–orbit coupling, but for the values that name the coupling", "program": "dft"}, "notes": ["The change that spin–orbit coupling makes to the gap is from HSE06 made self-consistent with it.", "The gap with the coupling is the one to compare with measurement.", "In our tests on 16 gaps under 4 eV, HSE06 with the coupling was 0.2 eV narrower than measured on average, and it can be 1 eV narrower in an ionic crystal."], "caution": "Some of these results are doubtful; see the notes after them.", "values": {"band_gap_eV": 0.32, "gap_type": "direct", "valence_top_at": "Γ", "conduction_bottom_at": "Γ", "least_direct_gap_eV": 0.32, "band_gap_with_spin_orbit_eV": 0.15, "least_direct_gap_with_spin_orbit_eV": 0.15}, "structure": {"cell": {"a": 6.065, "b": 6.054, "c": 12.178}, "sites": [["Zn", "4c", 0, 0.25, 0.1375], ["Sn", "4c", 0, 0.25, 0.6307], ["Sb", "4b", 0.25, 0.4672, 0], ["As", "4a", 0.2314, 0, 0.25]], "relaxed_in": "r²SCAN+rVV10", "starting_structure": "a calculated one from the Open Quantum Materials Database"}, "ground_state": {"method": "r²SCAN+rVV10", "program": "dft", "energy_above_hull_meV_per_atom": 27, "band_gap_eV": 0.0, "band_gap_with_spin_orbit_eV": 0.0, "magnetic_order": "none"}, "notes_on_the_results": {"notes": ["In so narrow a gap the coupling may have inverted the bands, which this calculation doesn't check.", "The remaining notes are on the crystal's structure and ground state.", "The ground state's bands, in r²SCAN+rVV10, touch or overlap only slightly, and that functional can close a real gap."], "on_the_method": {"known_error": "In our tests on 27 semiconductors to which it gave under 1 eV, HSE06 missed the measured gap by 0.2 eV on average."}}, "run_times": {"this_property": ["HSE06 single point with band energies, 7 runs (8 atoms): from 31 s (48 k-points, bands at 4 k-points) to 48 s (75 k-points, bands at 4 k-points) on 16 vCPUs (AMD EPYC), summing to 4.4 min.", "HSE06+SOC single point with band energies, 3 runs (8 atoms, 48 k-points): from 4.7 min (bands at 1 k-point) to 7.1 min (bands at 4 k-points) on 16 vCPUs (AMD EPYC), summing to 17 min.", "Together these used 5.7 vCPU-hours."]}}